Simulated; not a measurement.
{"formula": "RuIrGaAl", "space_group": "F-43m", "property": "orbital make-up of the electronic states", "method": {"name": "r²SCAN, with Löwdin's projections of the states", "program": "our DFT code", "known_error": "In our tests on 61 crystals, our DFT code and VASP agreed within 0.05 eV on a centre and 1 point on a share nine times in ten, but another choice of orbitals often changes a share by 10 to 60% of itself, and typically moves a centre by 0.1 eV, or by 0.3 for an early metal's d and 0.7 for a metal's p."}, "notes": ["Our DFT code projects the states on free atoms' orbitals, made orthogonal by Löwdin's method, and our own script averages over energy, so counts and shares are approximate.", "A shell's centre is the mean energy of the middle 80% of its filled states, over all its element's atoms, and its marks are the means around their 10% and 90% points. Its count includes its share of the bonds, so a formally empty shell has one too.", "Energies are from the Fermi level, and states are counted down to −12 eV, or −17 for Ga 4s, Ga 4p and Al 3p. A shell may have gaps between its marks, so its centre is a mean and needn't be a level. Weight in a distant band can pull a mark far out, and the centre too.", "Densities of states are of both spins, and are converged to about 5%, except beside narrow peaks and in dips. Those at the Fermi level are averaged over about 0.1 eV, so beside a steep edge they take in its tail.", "The rest of the states lies in shells that aren't named, such as most elements' outer s, or in no orbital, as between the atoms. Most metals' empty p shells aren't projected on, so their neighbours' counts and shares take in part of that weight.", "These states are calculated without spin–orbit coupling, which would split Ir 5d."], "values": {"filled_shells": {"Ru 4d": {"electrons_per_atom": 7.6, "centre_eV": -2.13, "lower_mark_eV": -5.3, "upper_mark_eV": -0.6}, "Ir 5d": {"electrons_per_atom": 8.1, "centre_eV": -3.0, "lower_mark_eV": -5.5, "upper_mark_eV": -0.9}, "Ga 4s": {"electrons_per_atom": 0.9, "centre_eV": -7.96, "lower_mark_eV": -10.0, "upper_mark_eV": -4.9}, "Ga 4p": {"electrons_per_atom": 2.1, "centre_eV": -4.43, "lower_mark_eV": -7.8, "upper_mark_eV": -1.3}, "Al 3p": {"electrons_per_atom": 2.0, "centre_eV": -4.37, "lower_mark_eV": -8.8, "upper_mark_eV": -1.2}}, "states_at_the_fermi_level_per_eV_per_atom": 0.25, "mean_states_per_eV_per_atom_in_ranges_from_the_fermi_level": {"−1.5 to 0 eV": 0.98, "−0.3 to 0 eV": 0.42, "0 to 0.3 eV": 0.21, "0 to 1.5 eV": 0.15}, "shares_at_the_fermi_level_percent": {"Ru 4d": 47, "Ir 5d": 23, "Ga 4p": 11, "Al 3p": 10, "Ga 4s": 1, "the rest": 9}, "states_at_the_fermi_level_per_eV_per_atom_of_its_element": {"Ru 4d": 0.47, "Ir 5d": 0.23, "Ga 4s": 0.007, "Ga 4p": 0.11, "Al 3p": 0.1}}, "structure": {"cell": {"a": 5.989}, "sites": [["Ru", "4a", 0, 0, 0], ["Ir", "4b", 0.5, 0.5, 0.5], ["Ga", "4c", 0.25, 0.25, 0.25], ["Al", "4d", 0.75, 0.75, 0.75]], "relaxed_in": "r²SCAN", "starting_structure": "a calculated one from the Alexandria database"}, "ground_state": {"method": "r²SCAN", "program": "our DFT code", "energy_above_hull_meV_per_atom": 9, "magnetic_order": "none"}, "notes_on_the_results": {"notes": ["Within 1.5 eV of the Fermi level the density of states, per eV and atom and averaged over about 0.1 eV, is highest (1.76) at −1.20 eV. It stays above half of that from −1.43 to −0.58 eV. Within 1.5 eV of the Fermi level it is lowest (0.10) at +1.15 eV."]}, "run_times": {"this_property": ["Our DFT code, r²SCAN single point with density of states (4 atoms, 10×10×10 k-mesh, 19×19×19 k-mesh for the density of states): 14 s on 4 vCPUs (AMD EPYC)."]}}